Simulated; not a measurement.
{"series": "Core levels after a step on several surfaces: TiI₄ binds at X–H and loses I as HI", "what_changes": "the surface", "about": "These values are gathered from the members' own records, and the series may have further members that aren't given here. A pair of members is compared in the methods that have both. The methods disagree on it if two put it in opposite orders, each by more than any stated margin, and it's otherwise too close to tell if one is within that margin. Signs are counted likewise. A percentage is null where the mean size is within the margin. Agreement between methods doesn't show that they're right.", "quantities": [{"quantity": "shift from the substrate's own line, of a surface atom that the species has changed, in eV", "methods_and_checks": ["Plane-wave PAW DFT in VASP 6.6.1, as the difference of total energies with and without a core hole, corrected on a surface for the hole's periodic images. Each functional takes the same structure, which r²SCAN+rVV10 in our DFT code relaxed, mostly from a learned potential's proposal. Each element's binding energies are tied to one measured line, so the functionals' agreement on their size shows little, and it's their changes between members that test them. The runs have a frozen core, and on our test molecules r²SCAN's 2p shifts of Al, Si, P and S were on average 6 to 7% larger than all-electron PySCF's, by up to 0.6 eV, and some metals' were off by as large a share or more. A small shift whose initial- and final-state parts nearly cancel can be off by a larger one. A member with unlike atoms of an element gives the sort that its note names. Unless the quantity names an element, that atom can be of another element from one member to the next, as the one that binds comes first. Outside metals each face has its own zero, its vacuum level, so a change of binding energy between faces includes that of their potentials, and spectra wouldn't show it as it stands. Members can differ in their site and coverage, and their own records have the known errors."], "members": [{"member": "TiN(111), with a full layer of NH in the places of the next N", "note": "1s of surface N bonded to 3 Ti, and to Ti of the species; its sort is unchecked against measurements", "r²SCAN": -1.07, "RPBE": -1.06, "PBEsol": -1.06}, {"member": "hydroxylated anatase TiO₂(001), with 4.7 terminal OH per nm²", "note": "1s of surface O bonded to Ti, and to Ti of the species; its own record has a doubt; its sort is unchecked against measurements", "r²SCAN": -0.1, "HSE06": -0.17, "PBEsol": -0.08}], "agreement": {"margin": 0.1, "all methods": {"on_each_member's_sign": {"agree": 1, "disagree": 0, "too_close_to_tell": 1}, "on_each_pair's_order": {"agree": 1, "disagree": 0}}, "PBEsol against r²SCAN": {"on_each_member's_sign": {"agree": 1, "disagree": 0, "too_close_to_tell": 1}, "on_each_pair's_order": {"agree": 1, "disagree": 0}, "mean_difference": 0.015, "mean_absolute_difference_as_percent_of_the_mean_size": 2.6, "mean_absolute_difference_in_changes_between_members_as_percent_of_their_mean_size": 1.0}}}]}